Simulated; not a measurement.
{"formula": "Y2Hf2O5S2", "space_group": "I4/mmm", "property": "elastic stiffness", "method": {"name": "r²SCAN, from the stresses under strains of about 1% with the atoms relaxed, at 0 K", "program": "dft", "known_error": "In our tests of r²SCAN on semiconductors and insulators without moments, the bulk modulus was typically 6% from the measured one (167 crystals), and the shear modulus 4%, mostly too high (57)."}, "notes": ["The constants are the independent ones, in Voigt's notation, with x along a and y in the plane of a and b.", "The first three moduli are a polycrystal's, as Hill's means of Reuss's and Voigt's bounds, and they give the sound speeds and the Debye temperature. The hydrostatic bulk modulus is a single crystal's, in the limit of zero pressure. The minimum conductivity is Cahill's estimate of what vibrations alone would carry in the same solid fully disordered, at high temperature, and isn't the crystal's.", "An elastically stable crystal can still have unstable vibrations.", "The values leave out spin–orbit coupling.", "The remaining notes are on the crystal's structure and ground state.", "The gap in r²SCAN is typically 20 to 30% too narrow, by our tests."], "structure": {"cell": {"a": 3.91, "c": 23.669}, "sites": [["Y", "4e", 0, 0, 0.328], ["Hf", "4e", 0, 0, 0.0821], ["O", "2a", 0, 0, 0], ["O", "8g", 0, 0.5, 0.1071], ["S", "4e", 0, 0, 0.2073]], "relaxed_in": "r²SCAN", "starting_structure": "a calculated one from the Alexandria database"}, "values": {"bulk_modulus_GPa": 142, "shear_modulus_GPa": 58.4, "young_modulus_GPa": 154, "poisson_ratio": 0.32, "elastically_stable": true, "elastic_constants_GPa": {"C11": 251, "C12": 66.2, "C13": 106, "C33": 219, "C44": 39.0, "C66": 86.5}, "density_g_per_cm3": 6.23, "hydrostatic_bulk_modulus_GPa": 142, "bulk_modulus_bounds_GPa": [142, 142], "shear_modulus_bounds_GPa": [54.4, 62.4], "universal_anisotropy_index": 0.73, "bulk_over_shear_modulus": 2.43, "young_moduli_along_x_y_z_GPa": [198, 198, 148], "linear_compressibilities_along_x_y_z_per_TPa": [2.41, 2.41, 2.23], "longitudinal_sound_speed_km_per_s": 5.94, "transverse_sound_speed_km_per_s": 3.06, "mean_sound_speed_km_per_s": 3.43, "debye_temperature_K": 401, "minimum_lattice_thermal_conductivity_W_per_m_K": 1.0}, "ground_state": {"method": "r²SCAN", "program": "dft", "energy_above_hull_meV_per_atom": 26, "magnetic_order": "none"}, "run_times": {"this_property": ["r²SCAN relaxation in a fixed cell for the elastic constants, 4 runs (11 atoms, 128 k-points): from 14 s (5 steps) to 23 s (6 steps) on 16 vCPUs (AMD EPYC), summing to 69 s.", "r²SCAN relaxation in a fixed cell for the elastic constants (11 atoms, 128 k-points, 2 steps): 13 s on 4 vCPUs (AMD EPYC).", "Together these used 19 vCPU-minutes."]}}